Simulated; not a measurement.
{"formula": "LaMgCu2", "space_group": "P6_3/mmc", "property": "surface energy and work function", "of": {"face": "(1 0 -1 1)", "terminations": ["Mg, with La at 0.30 Å beneath it as cut", "La, with Cu at 0.52 Å beneath it as cut"]}, "method": {"name": "r²SCAN on a slab", "program": "dft", "known_error": "In our r²SCAN tests, work functions were 0.2 eV too low on average and up to 0.7 (37 faces of 16 crystals), and five elements' mean surface energies within 21% of measurement; compounds' are untested."}, "notes": ["The slab was started in the crystal's magnetic order, and no other was tried at the face.", "The surface stress is rough: in our test on one face of a metal, it went from 0.8 to 1.9 N/m with the mesh and the thickness.", "The slab's two sides differ, so its energy and stress are their means, and any pair of numbers is in the order of the terminations.", "The slab is bare and stoichiometric. A learned potential (PET-OMat) chose its cut and starting positions, from which r²SCAN relaxed it, with its middle held. A reconstruction may have been missed, and no other thickness was tried."], "caution": "Some of these results are doubtful; see the notes after them.", "values": {"mean_surface_energy_J_per_m2": 1.17, "work_function_eV": [2.92, 2.42], "mean_tensile_surface_stress_averaged_over_directions_N_per_m": 1.3, "outer_atoms_move_out_from_slab_middle_A": [{"Mg": -0.13}, {"La": -0.01}]}, "structure": {"cell": {"a": 4.555, "c": 9.288}, "sites": [["La", "2c", "1/3", "2/3", 0.25], ["Mg", "2a", 0, 0, 0], ["Cu", "4f", "1/3", "2/3", 0.5601]], "relaxed_in": "r²SCAN", "starting_structure": "a calculated one from the Materials Project", "slab": {"atoms": 24, "thickness_A": 10.9, "surface_cell": {"a": 4.55, "b": 10.34, "gamma": 77.3}}}, "ground_state": {"method": "r²SCAN", "program": "dft", "energy_above_hull_meV_per_atom": 29, "magnetic_order": "none"}, "notes_on_the_results": {"notes": ["The cut breaks 15.2 La–Mg (3.51 Å), 13.1 La–Cu (2.88 to 3.17 Å), 10.9 Mg–Cu (2.69 Å) and 6.5 Cu–Cu (2.86 Å) bonds per nm², for the two new faces together.", "Another cut of this face, which the learned potential puts about as low or lower, wasn't calculated to the end or failed a check.", "The remaining notes are on the crystal's structure and ground state.", "Learned potentials relaxed some other structures of this formula and put them higher, and DFT didn't calculate them, so one may still be lower.", "No moments are counted, by the atomic spheres and the net moment, but the run that gives the ground state's energy is spin-polarised, which the real crystal may not be. Its spin density's absolute value adds up to 0.09 μB per atom. Other results here may be for a state without spin."]}, "run_times": {"this_property": ["The learned potential PET-OMat, first guess at the structure, which DFT may not use (8 atoms): 13 s on 4 vCPUs (AMD EPYC).", "The learned potential PET-OMat, screening and relaxations of candidate slabs, 3 runs (at most 96 atoms): from 46 s (1 face) to 3.6 min (13 faces) on 16 vCPUs (Intel Xeon), summing to 5.2 min.", "r²SCAN relaxation in a fixed cell, 5 runs (spin-polarised, cell with vacuum): from 46 s (16 atoms, 64 k-points, 4 steps) to 12 min (48 atoms, 16 k-points, 9 steps) on 16 vCPUs (AMD EPYC), summing to 30 min.", "r²SCAN single point, 10 runs (spin-polarised): from 26 s (8 atoms, 1,008 k-points) to 14 min (24 atoms, 72 k-points, cell with vacuum) on 16 vCPUs (AMD EPYC), summing to 45 min.", "Together these used 21 vCPU-hours.", "These runs were for 5 cuts of its faces together."]}}